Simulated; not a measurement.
{"formula": "Ga2S3", "space_group": "Cc", "property": "point defect", "of": {"defect": "P on S's site", "site": ["S", "4a", 0.3631, 0.4129, 0.117]}, "method": {"name": "r²SCAN supercell at one k-point, searched from several starting structures in PBEsol, corrected for its size, and set against HSE06's band edges", "program": "VASP 6.6.1, with our DFT code for the band edges and the permittivity, and pydefect 0.10.1 for the correction", "known_error": "Twenty-four acceptors' levels were 0.26 eV from measured ones on average, and mostly too deep; formation energies were 0.5 eV off for Schottky and Frenkel pairs, nearly all in halides, and a like calculation of neutral oxygen vacancies was 0.8 eV off."}, "notes": ["The remaining notes are on the crystal's structure and ground state.", "The gap in r²SCAN is typically 20 to 30% too narrow, by our tests."], "caution": "Some of these results are doubtful; see the notes after them.", "structure": {"cell": {"a": 11.254, "b": 6.459, "c": 7.059, "beta": 121.07}, "sites": [["Ga", "4a", 0, 0.0663, 0], ["Ga", "4a", 0.159, 0.4024, 0.4902], ["S", "4a", 0.0304, 0.4128, 0.1076], ["S", "4a", 0.202, 0.0894, 0.6343], ["S", "4a", 0.3631, 0.4129, 0.117]], "relaxed_in": "r²SCAN", "starting_structure": "a measured one from the Crystallography Open Database"}, "values": {"host_band_gap_eV": 2.94, "stable_charges": [1, 0, -1], "transition_levels": [{"charges": "+1/0", "above_valence_band_eV": 0.12, "below_conduction_band_eV": 2.83}, {"charges": "0/-1", "above_valence_band_eV": 0.86, "below_conduction_band_eV": 2.09}], "formation_energy_with_fermi_level_at_valence_band_top_eV": {"+2": 1.26, "+1": 1.19, "0": 1.31, "-1": 2.17}, "formation_energy_with_fermi_level_in_mid_gap_eV": 0.69, "growth_for_these_energies": {"favours_the_defect": "most", "chemical_potentials_from_elements_at_0_K_eV": {"P": 0.0, "S": -0.65}, "in_equilibrium_with": ["elemental P", "solid GaP from the Materials Project"]}, "unpaired_electrons": {"+1": 0, "0": 1, "-1": 0}, "capture_of_a_carrier": {"charge_before": 0, "captures": "electron", "zero_phonon_line_eV": 2.09, "relaxation_energy_eV": 0.59, "mean_phonon_energy_meV": 27, "huang_rhys_factor": 22.2, "classical_barrier_to_nonradiative_capture_eV": 0.95, "emission_peak_if_radiative_eV": 1.5, "emission_width_at_300_K_eV": 0.43}}, "ground_state": {"method": "r²SCAN", "program": "our DFT code", "energy_above_hull_meV_per_atom": 0, "magnetic_order": "none"}, "notes_on_the_results": {"notes": ["Charges from +3 to −1 were calculated, in a supercell of 50 atoms whose images lie 9.7 Å apart. There, at one mean-value k-point, away from Γ, VASP relaxed 16 defect structures with PBEsol, and then, with r²SCAN, the best at each charge that the defect held. A relaxation stops, often at its first step in the second functional, once it is predicted to gain under 4 meV more in the first or 8 meV in the second, and that gain is counted. One that runs out of steps may have up to 50 meV left. The size correction (after Kumagai and Oba) uses a static permittivity of 7.8 to 11.7 by axis. Of three sites it is on the one that is lowest at a charge of −1, by 0.00 and 0.89 eV in PBEsol. Its other charges were started only there, and on another site its levels may differ.", "Aligned by the mean electrostatic potential, HSE06's valence-band top lies 0.42 eV below r²SCAN's, and its conduction-band bottom 0.20 eV above r²SCAN's, whose gap is 2.33 eV with the supercell's settings. Unless it is said below, a deep level stays put while those edges move, so its depth changes by that edge's shift.", "At a charge of −1, it has 3 Ga at 2.29 Å, where S had 3 Ga at 2.32 Å, and lies 0.3 Å off the site. At a charge of 0, with one unpaired electron and 59% of the atoms' spin on one P, it has 3 Ga at 2.33 to 2.35 Å, where S had 3 Ga at 2.32 Å. At a charge of +1, it has 1 S at 2.30 Å and 3 Ga at 2.36 to 2.60 Å, where S had 3 Ga at 2.32 Å, and lies 0.5 Å off the site, and one S atom has moved 0.8 Å towards the defect's site.", "At a charge of 0 the defect can capture an electron from the conduction-band bottom, which frees 2.09 eV. The atoms then move, by 3.8 amu^½ Å in mass-weighted distance, and give 0.59 eV to phonons, so the emission peaks at 1.50 eV. Of that relaxation, 0.14 eV is the correction for the cell's size, mostly for the ions' polarisation beyond it. The motion and its forces are only those within the cell. By the forces that set off that motion, the phonons' mean energy is 27 meV, and so the Huang–Rhys factor is 22. That makes the band 0.29 eV wide at half its height in the cold, and 0.43 eV at 300 K. The two states' parabolas cross 0.95 eV up, which is the classical barrier to capture without light. Any error in HSE06's gap passes into these energies. Stiff modes rule the phonons' mean energy, so the Huang–Rhys factor is a lower bound. In our tests in GaN, this method's emission peaks were 0.15 to 0.9 eV too low.", "With the Fermi level at the valence-band top, the formation energy is 2.69 eV at a charge of +3. By these runs that charge is never stable, and in a larger cell the defect may not keep it.", "With the Fermi level less than 0.78 eV below the conduction-band bottom its energy is below zero, so it would form until it had pushed the Fermi level back.", "At a charge of +2, where it isn't stable, the last carriers may be the band's own, which only so small a cell holds near the defect. The level (+1/0) lies inside r²SCAN's own valence band, and would leave the gap if it moved with that edge to HSE06's. Only the nearest neighbours are listed, so longer bonds may be left out. HSE06 often makes so wide a gap too narrow, by a few tenths of an eV or, in the widest, by over 2 eV, so levels may lie further from one edge or both than is given, and one just inside the true gap may be missed. The edges' error also passes into the formation energies of charged states, and of those with a shallow or localised carrier."]}, "run_times": {"this_property": ["Our DFT code, r²SCAN single point (10 atoms, 48 k-points): 10 s on 4 vCPUs (AMD EPYC).", "Our DFT code, HSE06 single point with band energies (10 atoms, 48 k-points, bands at 3 k-points): 65 s on 16 vCPUs (AMD EPYC).", "Our DFT code, r²SCAN single point with band energies (10 atoms, 100 k-points, bands at 4 k-points): 10 s on 4 vCPUs (AMD EPYC).", "Our DFT code, r²SCAN DFPT Γ-point phonons, permittivity and Born charges with their ground state (10 atoms, 72 k-points, further k-points of its own for the field's response): 42 s on 16 vCPUs (AMD EPYC).", "pydefect, finite-size charge corrections, 19 runs: 2 to 3 s each on 4 vCPUs, summing to 44 s.", "Its runs, timed or not, include those on the perfect crystal, and any on an element, but not those behind its hull of competing phases."]}}